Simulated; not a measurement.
{"formula": "C15H12CoN6O3", "space_group": "P-1", "property": "surface energy and band edges", "of": {"face": "(0 1 -1)", "termination": "N (out of CONH3), with N (out of CN) at 0.58 Å, half a plane of C at 1.03 Å, half a plane of C at 1.63 Å, C at 2.27 Å, H at 2.36 Å, 2 H at 2.51 Å, half a plane of C at 2.74 Å, 2 C at 2.86 Å, CH at 3.02 Å, N at 3.14 Å, half a plane of C at 3.26 Å, H at 3.62 Å, C (out of CN) at 3.73 Å, C at 3.89 Å, COH3 (out of CONH3) at 4.23 Å and N2H at 4.45 Å beneath it as cut"}, "method": {"name": "r²SCAN+rVV10 on a slab", "program": "dft"}, "notes": ["The cut isn't flat, but goes round some atoms.", "The slab is bare and stoichiometric. A learned potential (PET-OMat) chose its cut and starting positions, from which r²SCAN+rVV10 relaxed it, with its middle held.", "The remaining notes are on the crystal's structure and ground state.", "Without a U, the gap in r²SCAN+rVV10 of a compound with moments on an open d shell can be several times too narrow.", "r²SCAN+rVV10 can choose the wrong magnetic order, or give one to a crystal that really has none."], "caution": "Some of these results are doubtful; see the notes after them.", "values": {"surface_energy_J_per_m2": null, "ionisation_energy_eV": null, "electron_affinity_eV": null}, "structure": {"cell": {"a": 7.628, "b": 8.645, "c": 12.262, "alpha": 88.54, "beta": 82.25, "gamma": 87.67}, "sites": [["Co", "1a", 0, 0, 0], ["Co", "1g", 0, 0.5, 0.5], ["C", "2i", 0.032, 0.3635, 0.2635], ["C", "2i", 0.0842, 0.1523, 0.5755], ["C", "2i", 0.1271, 0.0175, 0.7423], ["C", "2i", 0.1628, 0.6967, 0.1024], ["C", "2i", 0.1549, 0.023, 0.6271], ["C", "2i", 0.2728, 0.9142, 0.5706], ["C", "2i", 0.3096, 0.2283, 0.9752], ["C", "2i", 0.3517, 0.9517, 0.2892], ["C", "2i", 0.3685, 0.8526, 0.4768], ["C", "2i", 0.3846, 0.4099, 0.3993], ["C", "2i", 0.3914, 0.7914, 0.5793], ["C", "2i", 0.4213, 0.8482, 0.3631], ["C", "2i", 0.4251, 0.6859, 0.7599], ["C", "2i", 0.4461, 0.2602, 0.6777], ["C", "2i", 0.4769, 0.6878, 0.646], ["O", "2i", 0.0668, 0.5445, 0.6529], ["O", "2i", 0.189, 0.8275, 0.0293], ["O", "2i", 0.1668, 0.1614, 0.0465], ["N", "2i", 0.0262, 0.2636, 0.5364], ["N", "2i", 0.1049, 0.0152, 0.8379], ["N", "2i", 0.266, 0.4877, 0.4386], ["N", "2i", 0.2962, 0.0375, 0.2267], ["N", "2i", 0.3334, 0.3492, 0.7088], ["N", "2i", 0.3758, 0.6875, 0.8536], ["H", "2i", 0.0762, 0.2567, 0.3022], ["H", "2i", 0.0678, 0.6193, 0.0754], ["H", "2i", 0.0509, 0.664, 0.7986], ["H", "2i", 0.155, 0.4749, 0.6826], ["H", "2i", 0.1484, 0.4233, 0.2242], ["H", "2i", 0.2129, 0.1195, 0.1133], ["H", "2i", 0.1129, 0.7384, 0.1842], ["H", "2i", 0.2891, 0.6332, 0.1053], ["H", "2i", 0.2598, 0.7884, 0.9615], ["H", "2i", 0.2546, 0.2859, 0.907], ["H", "2i", 0.3734, 0.312, 0.0204], ["H", "2i", 0.4075, 0.139, 0.9429]], "relaxed_in": "r²SCAN+rVV10", "starting_structure": "a measured one from the Crystallography Open Database", "slab": {"atoms": 222, "thickness_A": 20.9, "surface_cell": {"a": 7.63, "b": 15.18, "gamma": 97.6}}}, "ground_state": {"method": "r²SCAN+rVV10", "program": "dft", "energy_above_hull_meV_per_atom": 384, "magnetic_order": "ferromagnetic", "kind_of_order_is_decided_in_this_method": false}, "notes_on_the_results": {"notes": ["More than 3.5 Å below the face, neighbouring atoms move 0.7 Å against each other as the slab relaxes, so it may no longer be a piece of this crystal. So its figures are unreliable, and none is given as a value.", "The cut breaks 1.7 Co–N (2.09 Å) bonds per nm², besides 1.7 H···N (1.73 Å) hydrogen bonds, for the two new faces together.", "The remaining notes are on the crystal's structure and ground state.", "Its volume ends 6% smaller than in the measured structure from which it began. The calculation leaves out thermal and zero-point expansion.", "The magnetic order is undecided, since the lowest states are too close to rank with confidence. The spins lie 7.4 Å or more apart and hardly couple, so they would be paramagnetic at all but the lowest temperatures."], "on_the_method": {"known_error": "None applies, since it gives no value."}}, "run_times": {"this_property": ["The learned potential PET-OMat, first guess at the structure, which DFT may not use (74 atoms): 64 s on 4 vCPUs (AMD EPYC).", "The learned potential PET-OMat, screening and relaxations of candidate slabs, 10 runs: from 8 s (at most 96 atoms) to 25 min (at most 200 atoms, 10 faces) on 16 vCPUs, summing to 72 min.", "r²SCAN+rVV10 relaxation in a fixed cell, 5 runs (spin-polarised, cell with vacuum): from 4.2 min (148 atoms, 4 k-points, 14 steps) to 29 min (222 atoms, 6 k-points, 25 steps) on 16 vCPUs, summing to 52 min.", "r²SCAN+rVV10 single point, 15 runs (spin-polarised): from 46 s (74 atoms, 20 k-points) to 13 min (74 atoms, 320 k-points) on 16 vCPUs, summing to 65 min.", "r²SCAN+rVV10 single point, 2 runs (222 atoms, spin-polarised, cell with vacuum): 18 min (40 k-points) and 19 min (25 k-points) on 32 vCPUs (Intel Xeon).", "r²SCAN+rVV10 single point with band energies, 3 runs (spin-polarised): from 25 s (74 atoms, 12 k-points, bands at 1 k-point) to 12 min (222 atoms, 8 k-points, bands at 17 k-points, cell with vacuum) on 16 vCPUs, summing to 18 min.", "HSE06 single point with band energies (74 atoms, 12 k-points, bands at 2 k-points, spin-polarised): 1.8 min on 32 vCPUs (AMD EPYC).", "HSE06 single point (148 atoms, 4 k-points, spin-polarised, cell with vacuum): 22 min on 16 vCPUs (Intel Xeon).", "Together these used 82 vCPU-hours.", "These runs were for 5 cuts of its faces together."]}}